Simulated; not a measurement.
{"formula": "Bi2Te3", "space_group": "R-3m", "property": "the band gap in LAK, TASK, mTASK or HLE17, semilocal stand-ins for a hybrid", "method": {"name": "a meta-GGA made for gaps, starting from the crystal as relaxed in r²SCAN+rVV10", "program": "VASP 6.6.1", "settings": {"functional": "mTASK"}, "run_in": "mTASK", "in_general": "Each meta-GGA is self-consistent on the ground state's structure and magnetic order, without spin–orbit coupling. In our tests against measured gaps, mean errors for s–p semiconductors and wide-gap insulators were: TASK +0.1 and −0.5 eV, mTASK +0.4 and +0.5, LAK −0.2 and −2.4, HLE17 −0.3 and −1.7, and r²SCAN −0.6 and −2.5. All were low for oxides with empty d shells, and TASK averaged −0.7 in oxides and fluorides. VASP gives the levels, and our own scripts find the band edges. Any check in GPAW calls Libxc through a wrapper of our own for LAK and HLE17, and makes some of its PAW files afresh.", "caveats": ["With Tl, Pb or Bi, mTASK's gaps lay 1.0 eV over the measured ones on average in our six tests, partly for want of spin–orbit coupling."]}, "notes": ["With Tl, Pb or Bi, mTASK's gaps lay 1.0 eV over the measured ones on average in our six tests, partly for want of spin–orbit coupling."], "values": {"band_gap_in_mTASK_in_eV": 1.19, "excess_of_the_least_direct_gap_over_the_band_gap_in_mTASK_in_eV": 0}, "structure": {"cell": {"a": 4.393, "c": 31.47}, "sites": [["Bi", "6c", 0, 0, 0.3982], ["Te", "3a", 0, 0, 0], ["Te", "6c", 0, 0, 0.2141]], "relaxed_in": "r²SCAN+rVV10", "starting_structure": "a measured one from the Crystallography Open Database"}, "notes_on_the_results": {"notes": ["Band gap in mTASK, by VASP, on the structure that r²SCAN+rVV10 gave: 1.19 eV, direct, at Γ.", "Band gap in r²SCAN+rVV10 itself, by our DFT code in the ground state: 0.70 eV, direct, at Γ."]}, "run_times": {"this_calculation": ["VASP, mTASK ground state and band-edge search (5 atoms, 121 k-points): 97 s on 16 vCPUs (AMD EPYC)."]}}